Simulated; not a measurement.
{"formula": "Hg4BeSe5", "space_group": "I-4", "property": "point defect", "of": {"defect": "Se vacancy", "site": ["Se", "2c", 0, 0.5, 0.25]}, "method": {"name": "DD-RSH-CAM supercell at one k-point, with the atoms held where r²SCAN+rVV10 left them after a search in PBEsol, and corrected for its size", "program": "VASP 6.6.1, with our DFT code for the band gap and the permittivities, and pydefect 0.10.1 for the correction", "known_error": "Seven anion vacancies' levels were 0.2 eV from measured ones on average."}, "notes": ["Those differ slightly, which adds to the error of any difference between the runs, and can by itself fail a check.", "Charges from +2 to 0 were calculated, in a supercell of 50 atoms whose images lie 11.1 Å apart. There, at one mean-value k-point, away from Γ, VASP relaxed eight defect structures with PBEsol, and then, with r²SCAN+rVV10, the best at each charge that the defect held. A relaxation stops, often at its first step in the second functional, once it is predicted to gain under 4 meV more in the first or 8 meV in the second, and that gain is counted. One that runs out of steps may have up to 50 meV left. The size correction (after Kumagai and Oba) uses a static permittivity of 18.8 to 20.0 by axis, from our DFT code's perturbation theory with r²SCAN. That functional gives this crystal a direct gap of only 0.16 eV, so the permittivity is a rough one, from a coarse k-mesh that avoids the points of high symmetry. Of two sites it is on the one that is lowest at a charge of +2, by 0.29 eV in PBEsol. Its other charges were started only there, and on another site its levels may differ.", "A shallow level's depth isn't the hybrid's own, since the model takes its mass and permittivity from the study in r²SCAN.", "The remaining notes are on the crystal's structure and ground state.", "With spin–orbit coupling a gap in r²SCAN+rVV10 is usually too narrow, so it needn't be nearer the real one than the gap without."], "caution": "Some of these results are doubtful; see the notes after them.", "values": {"host_band_gap_eV": 0.77, "stable_charges": [2, 1, 0], "further_charges_may_be_stable": true, "transition_levels": [{"charges": "+2/+1", "above_valence_band_eV": 0.77, "below_conduction_band_eV": 0.0, "kind": "shallow donor"}, {"charges": "+1/0", "above_valence_band_eV": 0.77, "below_conduction_band_eV": 0.0, "kind": "shallow donor"}]}, "structure": {"cell": {"a": 9.336, "c": 5.957}, "sites": [["Hg", "8g", 0.1011, 0.2874, 0.4983], ["Be", "2a", 0, 0, 0], ["Se", "2c", 0, 0.5, 0.25], ["Se", "8g", 0.0843, 0.8201, 0.789]], "relaxed_in": "r²SCAN+rVV10", "starting_structure": "a calculated one, made by putting other elements into a structure from the Materials Project or the Crystallography Open Database and relaxing it with the learned potential PET-OMat"}, "ground_state": {"method": "r²SCAN+rVV10", "program": "our DFT code", "energy_above_hull_meV_per_atom": 35, "magnetic_order": "none"}, "notes_on_the_results": {"notes": ["VASP then ran DD-RSH-CAM on two of the defect's structures and on the perfect cell, with the atoms held. Those are the states that were stable in r²SCAN or might become so, and the hybrid hasn't tested any other charge. The valence-band top is the perfect cell's highest level, moved by r²SCAN's step from its k-point to the true top, and the gap of 0.8 eV is DD-RSH-CAM's by our DFT code. Spin–orbit coupling is left out, and may narrow that gap by up to a few tenths of an eV. DD-RSH-CAM's share of exact exchange falls from 100% at short range to 8% at long range, which is the inverse of the crystal's electronic permittivity, and is half way between at 0.4 Å.", "As the Fermi level rises through the gap, the defect's charge goes from +2 to +1, then 0. (+2/+1) is shallow: no deeper state of its electron was found, and a hydrogen-like model with a calculated band mass of 0.061 free-electron masses binds it by under 0.01 eV. (+1/0) is shallow: no deeper state of its electron was found, and a hydrogen-like model with a calculated band mass of 0.061 free-electron masses binds it by under 0.01 eV. No negative state was found to be stable in the gap.", "Counting from the valence-band top, the study from r²SCAN+rVV10's energies, in HSE06's gap of 0.6 eV, has (+2/0) at 0.45 eV. That puts (+2/0) 0.17 eV below HSE06's conduction-band bottom.", "At a charge of +2, its 4 nearest Hg (at first 2.65 Å away) move about 0.5 Å outwards.", "No run was made at a negative charge, since the search stops where PBEsol shows no level of the defect's own for more electrons, so such a state isn't ruled out.", "With so narrow a gap in r²SCAN the bands are far from parabolic, so the band mass is rough, and so is a shallow level's depth.", "The remaining notes are on the crystal's structure and ground state.", "In r²SCAN+rVV10, a gap as narrow as this crystal's is often half the real one, or less."]}, "run_times": {"this_property": ["Our DFT code, r²SCAN DFPT permittivity and Born charges with their ground state (10 atoms, 160 k-points, 10×10×10 k-mesh for the density and further k-points of its own for the field's response): 3.4 min on 16 vCPUs (AMD EPYC).", "Our DFT code, RPA@r²SCAN dielectric matrix at one q-point with its ground state (10 atoms, 3 k-points, 1,083 empty bands, 150 eV screening cutoff): 26 s on 16 vCPUs (AMD EPYC).", "Our DFT code, DD-RSH-CAM single point (10 atoms, 81 k-points): 2.1 min on 16 vCPUs (Intel Xeon).", "Our DFT code, DD-RSH-CAM's screened stand-in single point with band energies (10 atoms, 81 k-points, bands at 3 k-points): 2.6 min on 16 vCPUs (Intel Xeon).", "Our DFT code, r²SCAN single point, 2 runs (10 atoms): 8 s (32 k-points) and 15 s (160 k-points) on 4 vCPUs (AMD EPYC).", "Our DFT code, r²SCAN single point with band energies (10 atoms, 96 k-points, bands at 91 k-points): 10 s on 16 vCPUs (AMD EPYC).", "Our DFT code, r²SCAN single point with band energies, 2 runs (10 atoms, 96 k-points, bands at 3 k-points): 10 s each on 4 vCPUs (AMD EPYC).", "Our DFT code, HSE06 single point (10 atoms, 81 k-points): 86 s on 16 vCPUs (Intel Xeon).", "Our DFT code, HSE06 single point with band energies (10 atoms, 81 k-points, bands at 3 k-points): 81 s on 16 vCPUs (AMD EPYC).", "Our DFT code, r²SCAN single point with band energies (10 atoms, 81 k-points, bands at 4 k-points): 15 s on 4 vCPUs (Intel Xeon 6975P-C).", "Our DFT code, r²SCAN DFPT permittivity and Born charges with their ground state (10 atoms, 45 k-points): 12 min on 4 vCPUs (Intel Xeon 6975P-C).", "Our DFT code, r²SCAN DFPT Γ-point phonons with their ground state (10 atoms, 45 k-points): 93 min on 4 vCPUs (AMD EPYC).", "pydefect, finite-size charge corrections, 7 runs: 2 s each on 4 vCPUs (Intel Xeon), summing to 14 s.", "Its runs, timed or not, include those on the perfect crystal, and the semilocal search for the defect's structures."]}}